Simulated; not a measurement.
{"formula": "SrIrAl11", "space_group": "C2/m", "property": "orbital make-up of the electronic states", "method": {"name": "r²SCAN, with Löwdin's projections of the states", "program": "our DFT code", "known_error": "In our tests on 61 crystals, our DFT code and VASP agreed within 0.05 eV on a centre and 1 point on a share nine times in ten, but another choice of orbitals often changes a share by 10 to 60% of itself, and typically moves a centre by 0.1 eV, or by 0.3 for an early metal's d and 0.7 for a metal's p."}, "notes": ["Our DFT code projects the states on free atoms' orbitals, made orthogonal by Löwdin's method, and our own script averages over energy, so counts and shares are approximate.", "A shell's centre is the mean energy of the middle 80% of its filled states, over all its element's atoms, and its marks are the means around their 10% and 90% points. Its count includes its share of the bonds, so a formally empty shell has one too.", "Energies are from the Fermi level, and states are counted down to −12 eV, or −17 for Al 3p. A shell may have gaps between its marks, so its centre is a mean and needn't be a level. Weight in a distant band can pull a mark far out, and the centre too.", "Densities of states are of both spins, and are converged to about 5%, except beside narrow peaks and in dips. Those at the Fermi level are averaged over about 0.1 eV, so beside a steep edge they take in its tail.", "The rest of the states lies in shells that aren't named, such as most elements' outer s, or in no orbital, as between the atoms. Most metals' empty p shells aren't projected on, so their neighbours' counts and shares take in part of that weight.", "The empty d shell of Sr is projected on for the shares, and not for the counts.", "The d shell of Sr is wide enough to take in part of the neighbours' states, so its weight at the Fermi level can be too high.", "These states are calculated without spin–orbit coupling, which would split Ir 5d."], "values": {"filled_shells": {"Ir 5d": {"electrons_per_atom": 8.2, "centre_eV": -3.77, "lower_mark_eV": -5.8, "upper_mark_eV": -1.6}, "Al 3p": {"electrons_per_atom": 2.2, "centre_eV": -4.25, "lower_mark_eV": -8.6, "upper_mark_eV": -0.9}}, "states_at_the_fermi_level_per_eV_per_atom": 0.35, "mean_states_per_eV_per_atom_in_ranges_from_the_fermi_level": {"−1.5 to 0 eV": 0.33, "−0.3 to 0 eV": 0.36, "0 to 0.3 eV": 0.33, "0 to 1.5 eV": 0.39}, "shares_at_the_fermi_level_percent": {"Al 3p": 55, "Ir 5d": 8, "Sr 4d": 7, "the rest": 31}, "states_at_the_fermi_level_per_eV_per_atom_of_its_element": {"Sr 4d": 0.31, "Ir 5d": 0.35, "Al 3p": 0.23}}, "structure": {"cell": {"a": 5.205, "b": 12.768, "c": 7.215, "beta": 110.21}, "sites": [["Sr", "2a", 0, 0, 0], ["Ir", "2d", 0, 0.5, 0.5], ["Al", "2c", 0, 0, 0.5], ["Al", "4e", 0.25, 0.25, 0], ["Al", "8j", 0.1113, 0.3887, 0.2333], ["Al", "8j", 0.182, 0.1748, 0.36]], "relaxed_in": "r²SCAN", "starting_structure": "a calculated one from the Alexandria database"}, "ground_state": {"method": "r²SCAN", "program": "our DFT code", "energy_above_hull_meV_per_atom": 65, "magnetic_order": "none"}, "notes_on_the_results": {"notes": ["Within 1.5 eV of the Fermi level the density of states, per eV and atom and averaged over about 0.1 eV, is highest (0.45) at the upper end of that range. Within 1.5 eV of the Fermi level it is lowest (0.28) at −1.00 eV."]}, "run_times": {"this_property": ["Our DFT code, r²SCAN single point with density of states, 2 runs (13 atoms, 384 k-points, 2,250-point k-mesh for the density of states): 39 to 43 s each on 16 vCPUs (AMD EPYC).", "Of these, the runs added for the analysis of the shells (methods run: r²SCAN) used 10 vCPU-minutes.", "Of these, the runs added for the analysis of the Fermi level (methods run: r²SCAN) used 11 vCPU-minutes.", "A calculation may also rest on runs that weren't added for it."]}}